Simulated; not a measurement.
{"formula": "Mg6Cu6Zn", "space_group": "P6/mmm", "property": "electric field gradients and quadrupole couplings", "method": {"name": "r²SCAN", "program": "dft", "known_error": "In our tests on 74 crystals, 83 quadrupole couplings of various elements lay typically 10% from the measured ones, and within 25% four times in five, though small ones can be far off."}, "notes": ["The gradients are for atoms at rest. Vzz is the tensor's principal value of largest size. A coupling is the size of eQVzz/h, for the isotope's tabulated quadrupole moment Q (Stone, IAEA, INDC(NDS)-0833, 2021). A site's number counts its element's sites in the structure's order."], "caution": "Some of these results are doubtful; see the notes after them.", "structure": {"cell": {"a": 5.116, "c": 9.019}, "sites": [["Mg", "2c", "1/3", "2/3", 0], ["Mg", "2d", "1/3", "2/3", 0.5], ["Mg", "2e", 0, 0, 0.3258], ["Cu", "6i", 0.5, 0, 0.2457], ["Zn", "1a", 0, 0, 0]], "relaxed_in": "r²SCAN", "starting_structure": "a calculated one from the Alexandria database"}, "values": {"sites": {"Mg1": {"Vzz_1e21_V_per_m2": -1.59, "asymmetry": 0.0, "isotope": "25Mg", "quadrupole_coupling_size_MHz": 7.65, "highest_NQR_line_MHz": 2.3}, "Mg2": {"Vzz_1e21_V_per_m2": -1.62, "asymmetry": 0.0, "isotope": "25Mg", "quadrupole_coupling_size_MHz": 7.79, "highest_NQR_line_MHz": 2.34}, "Mg3": {"Vzz_1e21_V_per_m2": 1.71, "asymmetry": 0.0, "isotope": "25Mg", "quadrupole_coupling_size_MHz": 8.24, "highest_NQR_line_MHz": 2.47}, "Cu": {"Vzz_1e21_V_per_m2": -5.22, "asymmetry": 0.52, "Vzz_axis": "at right angles to c", "isotope": "63Cu", "quadrupole_coupling_size_MHz": 27.8, "highest_NQR_line_MHz": 14.5}, "Zn": {"Vzz_1e21_V_per_m2": 2.12, "asymmetry": 0.0, "isotope": "67Zn", "quadrupole_coupling_size_MHz": 6.24, "highest_NQR_line_MHz": 1.87}}}, "ground_state": {"method": "r²SCAN", "program": "dft", "energy_above_hull_meV_per_atom": 99, "magnetic_order": "none"}, "notes_on_the_results": {"notes": ["By Löwdin's projections, Cu's d orbitals hold 9.84 electrons, and dxy + dx²−y² − (dxz + dyz)/2 − dz² is +0.02, with z along the axis of Vzz. These counts move charge from anions to cations, so they compare only between sites with like neighbours, and to about 0.03 electron. A positive imbalance makes Vzz more positive, but uneven p orbitals, which aren't counted, often outweigh it.", "At Mg1, Mg2, Mg3 and Zn, a coarser mesh of k-points may change the gradient by up to a quarter, or by 0.04 × 10²¹ V/m² where it is small."]}, "run_times": {"this_property": ["r²SCAN single point with electric field gradients (13 atoms, 1,029 k-points): 8 s on 16 vCPUs (Intel Xeon).", "r²SCAN single point with electric field gradients (13 atoms, 600 k-points): 43 s on 4 vCPUs (Intel Xeon).", "r²SCAN single point (13 atoms, 600 k-points): 67 s on 4 vCPUs (Intel Xeon).", "Together these used 9.5 vCPU-minutes."]}}